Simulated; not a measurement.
{"formula": "V8W5", "space_group": "R-3m", "property": "orbital make-up of the electronic states", "method": {"name": "r²SCAN, with Löwdin's projections of the states", "program": "our DFT code", "known_error": "In our tests on 61 crystals, our DFT code and VASP agreed within 0.05 eV on a centre and 1 point on a share nine times in ten, but another choice of orbitals often changes a share by 10 to 60% of itself, and typically moves a centre by 0.1 eV, or by 0.3 for an early metal's d and 0.7 for a metal's p."}, "notes": ["Our DFT code projects the states on free atoms' orbitals, made orthogonal by Löwdin's method, and our own script averages over energy, so counts and shares are approximate.", "A shell's centre is the mean energy of the middle 80% of its filled states, over all its element's atoms, and its marks are the means around their 10% and 90% points. Its count includes its share of the bonds, so a formally empty shell has one too.", "Energies are from the Fermi level, and states are counted down to −17 eV. A shell may have gaps between its marks, so its centre is a mean and needn't be a level. Weight in a distant band can pull a mark far out, and the centre too.", "Densities of states are of both spins, and are converged to about 5%, except beside narrow peaks and in dips. Those at the Fermi level are averaged over about 0.1 eV, so beside a steep edge they take in its tail.", "The rest of the states lies in shells that aren't named, such as most elements' outer s, or in no orbital, as between the atoms. Most metals' empty p shells aren't projected on, so their neighbours' counts and shares take in part of that weight.", "These states are calculated without spin–orbit coupling, which would split W 5d.", "The remaining notes are on the crystal's structure and ground state.", "r²SCAN can give a metal moments that are too large, or that the real one lacks, and can choose the wrong order."], "values": {"filled_shells": {"V 3d": {"electrons_per_atom": 4.0, "centre_eV": -1.81, "lower_mark_eV": -3.8, "upper_mark_eV": -0.6}, "W 5d": {"electrons_per_atom": 5.0, "centre_eV": -2.47, "lower_mark_eV": -4.3, "upper_mark_eV": -0.9}}, "states_at_the_fermi_level_per_eV_per_atom": 0.51, "mean_states_per_eV_per_atom_in_ranges_from_the_fermi_level": {"−1.5 to 0 eV": 1.13, "−0.3 to 0 eV": 0.55, "0 to 0.3 eV": 0.77, "0 to 1.5 eV": 1.0}, "shares_at_the_fermi_level_percent": {"V 3d": 64, "W 5d": 28, "the rest": 8}, "states_at_the_fermi_level_per_eV_per_atom_of_its_element": {"V 3d": 0.54, "W 5d": 0.37}}, "structure": {"cell": {"a": 4.918, "c": 26.847}, "sites": [["V", "6c", 0, 0, 0.4574], ["V", "18h", 0.1642, 0.8358, 0.7443], ["W", "3a", 0, 0, 0], ["W", "6c", 0, 0, 0.1679], ["W", "6c", 0, 0, 0.3522]], "relaxed_in": "r²SCAN", "starting_structure": "a calculated one from the Open Quantum Materials Database"}, "ground_state": {"method": "r²SCAN", "program": "our DFT code", "energy_above_hull_meV_per_atom": 93, "magnetic_order": "antiferromagnetic"}, "notes_on_the_results": {"notes": ["Within 1.5 eV of the Fermi level the density of states, per eV and atom and averaged over about 0.1 eV, is highest (1.79) at the lower end of that range. Within 1.5 eV of the Fermi level it is lowest (0.51) at −0.05 eV."]}, "run_times": {"this_property": ["Our DFT code, r²SCAN single point with density of states (26 atoms, 320 k-points, 1,568-point k-mesh for the density of states, spin-polarised): 6.5 min on 16 vCPUs (Intel Xeon)."]}}